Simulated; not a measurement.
{"material": "amorphous Ge₂₉Sn₁₂Si₉Te₅₀", "nominal_atomic_percent": {"Ge": 29.0, "Si": 9.0, "Sn": 12.0, "Te": 50.0}, "how_its_cells_were_made": "A learned potential (a NEP) cooled 6 melts of about 100 atoms (starting temperature 1200 K) at 0.7 K/ps, under 0.3 GPa, and another, PET-MAD, annealed them. VASP, in r²SCAN+rVV10 without spin, then relaxed each glass's atoms and volume at 0 K. The melts were cooled under a load, which was chosen to bring six trial glasses near their measured densities. So fast a quench leaves more disorder than a real glass has, and the composition may really crystallise or unmix.", "cells": 6, "density": {"method": "The volume that VASP's r²SCAN+rVV10 gave after the learned potential's quench.", "known_error": "It was about 4% under the measured density in 32 chalcogenide glasses and films.", "g_per_cm3": 5.36}, "thermal_conductivity": {"method": "Calculated by the harmonic theory of Allen and Feldman, in r²SCAN+rVV10 without spin, by our plane-wave PAW DFT code. That relaxed each cell's atoms again at its volume, to 0.003 eV/Å, and found its force constants by perturbation theory, at 300 eV and Γ. They were interpolated to 4×4×4 wavevectors, with the long-ranged forces of the Born charges. Those forces are left out in cells 1, 2 and 3, where the filled and empty levels at that k-point, which may be a defect's, lie within 0.5 eV, and the levels there are smeared by 0.05 eV. A mode's diffusivity sums its couplings to the others by the heat flux, and we gave that sum's delta function a Gaussian's standard deviation of 0.32 to 0.33 meV, which is four spacings of the lower half of the modes. The modes have Bose–Einstein statistics, and the structure is frozen at every temperature. Anharmonicity, the long free paths of sound waves, any electrons' heat and a film's interfaces are left out.", "known_error": "It usually reads low, and it failed its check on changes. For about 35 chalcogenide glasses and films at room temperature, it gave a median of about 0.75 of the measured value, and 0.6 to 1.15 for eight in ten. Most bulk selenides read about 0.7, as did Ge₂Sb₂Te₅, the best-measured film, while one laboratory's films and two Te-rich glasses mostly read high. It followed the changes among bulk Ge–Ga–Se glasses, but among like tellurides it did worse than assuming none. Other temperatures are unchecked, and many such glasses soften or crystallise below 600 K.", "numerical_tests": "In tests on about ten chalcogenide cells, another k-point moved the value at 300 K by up to 4%, and the recommended 500 eV by about 1% at most. Leaving out the Born charges' forces lowered it by 2 to 6%. VASP's force constants, with our own sum, gave 7% more in one cell. Twice the atoms moved GeSe₂'s by −1 ± 3%.", "at_300_k_w_per_m_k": 0.154, "its_standard_error_over_the_cells": 0.003, "by_cell_at_300_k_w_per_m_k": {"1": 0.158, "2": 0.159, "3": 0.154, "4": 0.16, "5": 0.144, "6": 0.151}, "thermal_diffusivity_at_300_k_mm2_per_s": 0.122, "by_temperature_w_per_m_k": {"100 K": 0.144, "150 K": 0.15, "200 K": 0.152, "250 K": 0.154, "300 K": 0.154, "400 K": 0.155, "500 K": 0.155, "600 K": 0.155}}, "minimum_thermal_conductivity": {"method": "Cahill and Pohl's formula, for comparison, with the speeds of sound from Voigt's averages of VASP's r²SCAN+rVV10 elastic constants. For those a learned potential proposed how the ions follow a strain.", "known_error": "It reads high. For about 35 chalcogenides, the value at 300 K was a median 1.3 times the measured one, and 1.1 to 2.1 for eight in ten. Such cells' Young's moduli average about 14% under the measured ones, so the speeds are probably a little low.", "longitudinal_and_transverse_speeds_km_per_s": [2.59, 1.4], "at_300_k_w_per_m_k": 0.3, "at_high_temperature_w_per_m_k": 0.3}, "thermodynamics": {"method": "Our harmonic sums over the same r²SCAN+rVV10 modes of our DFT code, at constant volume.", "known_error": "They weren't checked against measurements. They leave out anharmonicity, expansion, the glass transition and the configurational entropy.", "heat_capacity_j_per_g_k": {"100 K": 0.186, "150 K": 0.212, "200 K": 0.224, "250 K": 0.231, "300 K": 0.235, "400 K": 0.239, "500 K": 0.241, "600 K": 0.243}, "vibrational_entropy_at_300_k_j_per_k_and_mole_of_atoms": 44.7, "zero_point_energy_mev_per_atom": 23.2}, "vibrations": {"method": "Our sums over the same harmonic r²SCAN+rVV10 modes and Allen–Feldman diffusivities of our DFT code, with the cells pooled. A participation ratio is 1 where all atoms share a mode's energy equally.", "known_error": "They weren't checked against measurements. In four cells of various glasses, VASP's wavenumbers agreed within about 5 cm⁻¹ (root mean square). So small a cell describes the lowest band poorly, and overstates a localised mode's participation ratio.", "columns": ["per cent of the modes", "their mean diffusivity in mm²/s", "per cent of the conductivity at 300 K", "their mean participation ratio at Γ", "per cent of the infrared intensity at Γ, by the Born charges of cells 4, 5 and 6"], "by_wavenumber_per_cm": {"0 to 50": [18.8, 0.299, 47.8, 0.41, 6.3], "50 to 100": [32.3, 0.148, 40.3, 0.41, 23.2], "100 to 150": [19.0, 0.057, 9.0, 0.22, 31.1], "150 to 200": [13.3, 0.022, 2.3, 0.11, 17.7], "200 to 250": [7.0, 0.009, 0.5, 0.05, 6.3], "250 to 300": [1.8, 0.002, 0.0, 0.04, 2.2], "300 to 350": [3.5, 0.003, 0.1, 0.02, 6.7], "350 to 400": [3.4, 0.002, 0.1, 0.02, 6.0], "400 to 450": [0.2, 0.0, 0.0, 0.03, 0.2], "450 to 500": [0.7, 0.0, 0.0, 0.03, 0.4]}}, "dielectric_response": {"method": "Perturbation theory in r²SCAN+rVV10 by our DFT code, on one shifted k-point, with the ions' part from the harmonic modes at Γ. One soft mode can dominate that part in a cell, so these are medians over cells 4, 5 and 6.", "known_error": "These weren't checked against measurements, and defect levels in a quenched cell's gap can inflate them. In 99 chalcogenide cells the electronic constant was a median 6% above that of a method in VASP, and the static one 9%. In cells 4, 5 and 6, the program warned that the k-points may be too few for this response.", "electronic_dielectric_constant": 16.8, "static_dielectric_constant": 33.5, "mean_born_charges_e": {"Ge": 1.81, "Si": 1.39, "Sn": 3.3, "Te": -2.15}}, "run_times": ["r²SCAN+rVV10 relaxation, perturbation theory and Allen–Feldman sums in our DFT code, 3 runs (100 atoms): 935 to 1,097 s each on 16 vCPUs (AMD EPYC).", "r²SCAN+rVV10 relaxation, perturbation theory with a field and Allen–Feldman sums in our DFT code, 3 runs (100 atoms): 907 to 1,252 s each on 16 vCPUs (AMD EPYC)."]}